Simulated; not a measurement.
{"formula": "Sr2Ir12Si7", "space_group": "P-6", "property": "electric field gradients and quadrupole couplings", "method": {"name": "r²SCAN", "program": "dft", "known_error": "These runs use's own PAW data, which differ from the ground state's."}, "notes": ["The gradients are for atoms at rest. Vzz is the tensor's principal value of largest size. A coupling is the size of eQVzz/h, for the isotope's tabulated quadrupole moment Q (Stone, IAEA, INDC(NDS)-0833, 2021). A site's number counts its element's sites in the structure's order.", "Spin–orbit coupling is left out, which can move the gradients at and beside Ir. In our tests it moved some heavy elements' by next to nothing, and Bi's in Bi₂Se₃ by over half."], "caution": "Some of these results are doubtful; see the notes after them.", "values": {"sites": {"Sr1": {"Vzz_1e21_V_per_m2": 0.49, "asymmetry": 0.0, "isotope": "87Sr", "quadrupole_coupling_size_MHz": 3.64, "highest_NQR_line_MHz": 0.607}, "Sr2": {"Vzz_1e21_V_per_m2": -2.67, "asymmetry": 0.0, "isotope": "87Sr", "quadrupole_coupling_size_MHz": 19.7, "highest_NQR_line_MHz": 3.28}, "Ir1": {"Vzz_1e21_V_per_m2": -16.9, "asymmetry": 0.06, "Vzz_axis": "at right angles to c (towards a neighbouring Si)", "isotope": "191Ir", "quadrupole_coupling_size_MHz": 334, "highest_NQR_line_MHz": 167}, "Ir2": {"Vzz_1e21_V_per_m2": -4.26, "asymmetry": 0.06, "Vzz_axis": "at right angles to c", "isotope": "191Ir", "quadrupole_coupling_size_MHz": 84.1, "highest_NQR_line_MHz": 42.1}, "Ir3": {"Vzz_1e21_V_per_m2": -11.3, "asymmetry": 0.65, "Vzz_axis": "at right angles to c (towards a neighbouring Si)", "isotope": "191Ir", "quadrupole_coupling_size_MHz": 223, "highest_NQR_line_MHz": 119}, "Ir4": {"Vzz_1e21_V_per_m2": 12.7, "asymmetry": 0.91, "Vzz_axis": "at right angles to c", "isotope": "191Ir", "quadrupole_coupling_size_MHz": 250, "highest_NQR_line_MHz": 141}, "Si1": {"Vzz_1e21_V_per_m2": 4.74, "asymmetry": 0.0}, "Si2": {"Vzz_1e21_V_per_m2": 2.73, "asymmetry": 0.23}, "Si3": {"Vzz_1e21_V_per_m2": -1.68, "asymmetry": 0.15}}}, "structure": {"cell": {"a": 9.708, "c": 3.919}, "sites": [["Sr", "1a", 0, 0, 0], ["Sr", "1d", "1/3", "2/3", 0.5], ["Ir", "3j", 0.1017, 0.3935, 0], ["Ir", "3j", 0.3962, 0.2169, 0], ["Ir", "3k", 0.0526, 0.771, 0.5], ["Ir", "3k", 0.5375, 0.1046, 0.5], ["Si", "1e", "2/3", "1/3", 0], ["Si", "3j", 0.0736, 0.6262, 0], ["Si", "3k", 0.2669, 0.043, 0.5]], "relaxed_in": "r²SCAN", "starting_structure": "a calculated one from the Alexandria database"}, "ground_state": {"method": "r²SCAN", "program": "dft", "energy_above_hull_meV_per_atom": 0, "magnetic_order": "none"}, "notes_on_the_results": {"notes": ["By Löwdin's projections in the DFT code, Ir1's d orbitals hold 8.08 electrons, and dxy + dx²−y² − (dxz + dyz)/2 − dz² is −0.02, with z along the axis of Vzz; Ir3's d orbitals hold 8.08 electrons, and dxy + dx²−y² − (dxz + dyz)/2 − dz² is +0.09, with z along the axis of Vzz; Ir4's d orbitals hold 8.06 electrons, and dxy + dx²−y² − (dxz + dyz)/2 − dz² is −0.02, with z along the axis of Vzz. These counts move charge from anions to cations, so they compare only between sites with like neighbours, and to about 0.03 electron. A positive imbalance makes Vzz more positive, but uneven p orbitals, which aren't counted, often outweigh it.", "The gradient at Ir1, Ir2, Ir3 and Ir4 is less sure than the known error says.", "At Sr1, Sr2, Si1, Si2 and Si3, a coarser mesh of k-points may change the gradient by up to a quarter, or by 0.04 × 10²¹ V/m² where it is small.", "Where the asymmetry is near 1, Vzz's sign and axis say little."]}, "run_times": {"this_property": ["r²SCAN single point with electric field gradients (21 atoms, 784 k-points): 3.4 min on 4 vCPUs (Intel Xeon).", "r²SCAN single point with electric field gradients on a coarser k-mesh as a check (21 atoms, 325 k-points): 52 s on 4 vCPUs (Intel Xeon).", "r²SCAN single point (21 atoms, 325 k-points): 29 s on 16 vCPUs (AMD EPYC).", "Together these used 25 vCPU-minutes."]}}